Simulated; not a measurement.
{"formula": "NH4NaSO4·2H2O", "space_group": "P2_12_12_1", "property": "refractive index and optical absorption", "method": {"name": "r²SCAN+rVV10 by independent particles, moved to HSE06's gap, without excitons, local fields, phonons or spin–orbit coupling", "program": "dft", "known_error": "In our tests on 54 crystals with direct gaps over 1.2 eV, it missed the refractive index measured below the gap by 3% on average, while Abbe numbers were about a quarter too high, and absorption near the edge was often only half the measured."}, "notes": ["Local fields would lower the index and the absorption most for light polarised perpendicular to its chains.", "The onsets share the error of HSE06's gap. In our tests on 19 crystals other than halides to which it gave over 6 eV, HSE06 missed the measured gap, mostly an edge of absorption, by 0.65 eV on average, and was usually too narrow.", "The remaining notes are on the crystal's structure and ground state.", "The gap in r²SCAN+rVV10 is typically 20 to 30% too narrow, by our tests."], "structure": {"cell": {"a": 6.193, "b": 8.011, "c": 12.637}, "sites": [["Na", "4a", 0.0813, 0.2315, 0.4873], ["N", "4a", 0.1361, 0.1451, 0.1568], ["H", "4a", 0.0011, 0.2203, 0.1582], ["H", "4a", 0.1268, 0.6001, 0.824], ["H", "4a", 0.1601, 0.4724, 0.9133], ["H", "4a", 0.1407, 0.0665, 0.2215], ["H", "4a", 0.2065, 0.7676, 0.1981], ["H", "4a", 0.2675, 0.5934, 0.1527], ["H", "4a", 0.1385, 0.0769, 0.0876], ["H", "4a", 0.2661, 0.2253, 0.1578], ["S", "4a", 0.1235, 0.1071, 0.884], ["O", "4a", 0.0731, 0.5828, 0.6828], ["O", "4a", 0.1087, 0.2668, 0.9403], ["O", "4a", 0.1406, 0.9677, 0.9607], ["O", "4a", 0.1718, 0.592, 0.8977], ["O", "4a", 0.1833, 0.8939, 0.3133], ["O", "4a", 0.1955, 0.6985, 0.1347]], "relaxed_in": "r²SCAN+rVV10", "starting_structure": "a measured one from the Crystallography Open Database"}, "values": {"refractive_index_at_long_wavelengths": 1.48, "electronic_permittivity": 2.19, "refractive_index_at_589_nm": 1.49, "refractive_index_at_589_nm_by_polarisation": {"along a": 1.47, "along b": 1.5, "along c": 1.49}, "birefringence_at_long_wavelengths": 0.032, "birefringence_at_589_nm": 0.033, "abbe_number": 85, "onset_of_direct_absorption_at_1_per_μm_eV": 8.0, "onset_above_band_gap_eV": 0.97, "onset_of_direct_absorption_at_10_per_μm_eV": 9.05, "direct_absorption_at_589_nm_per_μm": 0, "efficiency_of_an_ideal_solar_cell_0.5_μm_thick_by_direct_absorption_percent": 0.0}, "measured": ["Measured: refractive index 1.452 (lecontite, at 589 nm, middle principal value).", "Measured: refractive index 1.44 (lecontite, at 589 nm, least principal value).", "Measured: refractive index 1.453 (lecontite, at 589 nm, greatest principal value)."], "ground_state": {"method": "r²SCAN+rVV10", "program": "dft", "energy_above_hull_meV_per_atom": 1, "magnetic_order": "none"}, "notes_on_the_results": {"notes": ["Every transition is moved up by 1.33 eV, which makes the least direct gap 7.07 eV, as in HSE06. The band gap in HSE06 is 7.03 eV, and without phonons nothing is absorbed between the two.", "The transition across r²SCAN+rVV10's least direct gap, at Γ, is forbidden or nearly so: its Kane energy 2|p|²/m is under 0.01 eV. The first transition at that point whose mean Kane energy is 1 eV or more lies 1.76 eV higher.", "Direct absorption that is under 1 per μm, but can still matter in a thick piece, begins at the least direct gap of 7.07 eV.", "Some polarisation reaches 1 per μm at 7.97 eV, and at 8.36 eV all of them do, a spread of 0.39 eV. By axis, it is first reached at 7.97 eV along a, 8.03 eV along b and 8.36 eV along c.", "Up to 14 eV, the mean ε₂, smoothed by 0.1 eV, has a peak of 2.5 at 11.6 eV.", "The remaining notes are on the crystal's structure and ground state.", "Its volume ends 5% smaller than in the measured structure from which it began. The calculation leaves out thermal and zero-point expansion."]}, "run_times": {"this_property": ["HSE06 single point with band energies (68 atoms, 12 k-points, bands at 7 k-points): 64 s on 16 vCPUs (AMD EPYC).", "r²SCAN+rVV10 single point with independent-particle optics (68 atoms, 36 k-points, 18-point k-mesh for the optics, 294 bands, k·p interpolation between the k-points): 70 s on 16 vCPUs (AMD EPYC).", "r²SCAN+rVV10 single point with independent-particle optics (68 atoms, 36 k-points, 1 k-point for the optics, 115 empty bands): 44 s on 16 vCPUs (AMD EPYC).", "Together these used 47 vCPU-minutes."]}}